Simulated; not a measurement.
{"formula": "PbCuAsS3", "space_group": "Pmn2_1", "property": "the gap, split-off energies, and Rashba and valley splittings of an insulator", "method": {"name": "a study of the band edges with spin–orbit coupling, starting from the crystal as relaxed in r²SCAN", "program": "dft", "settings": {"functional": "r2SCAN"}, "run_in": "r²SCAN with spin–orbit coupling", "as_run": ["The DFT code calculated the crystal again in r²SCAN with spin–orbit coupling, self-consistently and with no atom moved."], "in_general": "The DFT code finds the band edges self-consistently with spin–orbit coupling, on the ground state's structure. A Rashba or other linear coefficient is half the slope at which the spins' branches part, from where time reversal joins them. In r²SCAN, split-off energies lie typically 5% under the measurements in Carrier and Wei (arXiv:cond-mat/0403409). One giant Rashba splitting matches Sakano's photoemission (arXiv:1205.3005). The gaps are too narrow. The DFT code gives the levels and spins. Our own scripts take their differences and slopes, and take the crystal field out of a split-off energy by Hopfield's model."}, "notes": ["The DFT code calculated the crystal again in r²SCAN with spin–orbit coupling, self-consistently and with no atom moved."], "values": {"band_gap_with_spin–orbit_coupling_in_r²SCAN_in_eV": 0.63, "split-off_energy_of_the_valence_edge_in_r²SCAN_in_eV": null, "spin_splitting_at_the_valence_edge_in_r²SCAN_in_meV": 1, "linear_coefficient_of_the_valence_edge's_spin_splitting_in_r²SCAN_in_eV_Å": 0.11, "share_of_Rashba's_pattern_in_the_valence_edge's_spins_in_r²SCAN_in_%": 76, "share_of_the_valence_edge's_spins_on_one_axis_in_r²SCAN_in_%": 92, "overall_share_of_the_valence_edge's_spins_on_one_axis_in_r²SCAN_in_%": 92, "split-off_energy_of_the_conduction_edge_in_r²SCAN_in_eV": null, "spin_splitting_at_the_conduction_edge_in_r²SCAN_in_meV": 257, "linear_coefficient_of_the_conduction_edge's_spin_splitting_in_r²SCAN_in_eV_Å": 1.24, "share_of_Rashba's_pattern_in_the_conduction_edge's_spins_in_r²SCAN_in_%": 1, "share_of_the_conduction_edge's_spins_on_one_axis_in_r²SCAN_in_%": 58, "overall_share_of_the_conduction_edge's_spins_on_one_axis_in_r²SCAN_in_%": 52, "valley_splitting_of_the_valence_edge_in_r²SCAN_in_meV": 0}, "structure": {"cell": {"a": 7.615, "b": 8.148, "c": 8.954}, "sites": [["Pb", "2a", 0, 0.0485, 0], ["Pb", "2a", 0, 0.419, 0.308], ["Cu", "4b", 0.239, 0.226, 0.7304], ["As", "2a", 0, -0.0002, 0.4667], ["As", "2a", 0, 0.5671, 0.8814], ["S", "2a", 0, 0.2472, 0.5828], ["S", "2a", 0, 0.7177, 0.1], ["S", "4b", 0.2249, 0.0467, 0.3039], ["S", "4b", 0.2279, 0.3953, 0.9373]], "relaxed_in": "r²SCAN", "starting_structure": "a measured one from the Crystallography Open Database"}, "notes_on_the_results": {"notes": ["Band gap with the coupling: 0.63 eV, indirect, from a point near k = (0.01, 0, 0) to a point near k = (0, 0.17, 0), against 1.05 eV without it. At the conduction edge's k-point the direct gap is only 22 meV wider. Here k is in the reciprocal axes of the conventional cell.", "Without the coupling, neither edge is a threefold level that lies clear of the other bands, so no split-off energy is given.", "Spins at the valence edge: the band's two branches lie within 1 meV of each other. Near Γ they part by 2αk, with a linear coefficient α of 0.11 eV Å along [1 0 0] and next to nothing across it. The spins keep mostly to one axis, along [0 1 0]. Their component along it makes up 92% of their squared length, with each direction of k weighted by its splitting squared. By the same measure, Rashba's pattern makes up 76%.", "Spins at the conduction edge: the band's two branches lie 257 meV apart. The edge lies 0.129 Å⁻¹ from Γ, where time reversal makes them meet, and 94 meV lower than the band there. Near Γ they part by 2αk, with a linear coefficient α of 1.24 eV Å across [0 0 1] and next to nothing along it. The spins turn the opposite way to k as k goes round the point, in Dresselhaus's pattern. Their component along any one axis makes up at most 58% of their squared length, with each direction of k weighted by its splitting squared. By the same measure, Rashba's pattern makes up 1%. But the spin–orbit field that splits the branches keeps less to one axis than the spins do, since they follow it more fully along some axes than along others. The field's share, which is the largest α² over the sum of α² along α's three principal axes, is 52%, and counts as the overall share."]}, "run_times": {"this_calculation": ["r²SCAN+SOC single point with band energies (24 atoms, 3×3×3 k-mesh, with a search for the band edges over many further k-points): 21 min on 16 vCPUs (AMD EPYC)."]}}